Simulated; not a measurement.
{"step": "cyclo[C(C)CHCHCHCH]* + O* → cyclo[C(C)CCHCHCH]* + OH*", "face": "Ru(0001)", "about": "Part of a network of reactions for the thermal atomic layer deposition of Ru on itself. The slab was cut from the crystal at rev-vdW-DF2's lattice (a = 2.711, c = 4.276 Å), and is 6.4 Å thick, with its lowest 50% of atoms held. In rev-vdW-DF2's tests of this slab with Cl, CO and an adatom, a finer k-mesh than the energies' moved an energy of adsorption by up to 0.01 eV (0.5%), a wider cell (where the site was the same) by 0.01 eV (0.6%), and more held layers by 0.07 eV (3.3%), where the percentages are of those energies' mean size.", "method": "Plane-wave PAW DFT in our DFT code. rev-vdW-DF2 made the structures and vibrations, from starts that learned potentials proposed, and r²SCAN+rVV10, optB88-vdW and RPBE are single points on those structures. optB88-vdW is close kin to rev-vdW-DF2, so their agreement shows little, and RPBE has no dispersion, so it binds large fragments too weakly. A star marks what is adsorbed. Each fragment is alone in its cell on a clean face, where a film that grows is crowded and rough. Energies are electronic, with no zero-point energy unless they say so. The slab is Ru64, with its lowest 32 atoms held, in a cell of 1.02 nm² by 22.5 Å, with a dipole correction. Its k-mesh is 2×2 shifted for structures and 3×3 shifted for energies, which are extrapolated from a Gaussian smearing of 0.2 eV. Each energy had a search for lower electronic states. rev-vdW-DF2's also tested for a magnet, and the other methods have spin only where it found one. Wavenumbers are with the slab held still, so by the reduced mass the stretch of a bond to one of its atoms is too low, by up to about half where that atom is much the lighter. Reactants and products are each at their lowest found, and apart, from runs that aren't among those timed here. Atoms count as bonded within 1.22 times the sum of their covalent radii plus 0.1 Å, and hollows of different stacking aren't told apart.", "search": "The learned potential PET-MAD began 18 scans and 40 guesses with the bonds half made, and refined the lowest, which it also tried at 24 other places. Another learned potential climbed from 32 copies of the lowest tops. DFT tried 4 of the lowest paths, and a lower one may exist. Moves between sites and conformers are taken to be faster than the step. One calculator jumped between all these structures, which is the likely cause of any warning on its trajectory's energy.", "known_errors": ["Against 15 barriers of small molecules on Ru, Rh, Ir and NiAl, derived from measurements (three are those of functionals that match molecular beams, one of them RPBE), the mean absolute error was 0.41 eV (46% of the mean size) in rev-vdW-DF2, 0.50 (55%) in r²SCAN+rVV10, 0.35 (39%) in optB88-vdW and 0.16 (18%) in RPBE. On average rev-vdW-DF2 put the 7 from the gas 0.56 eV (77%) too low, the 5 splittings on the surface 0.29 eV (31%) too low and the 3 recombinations 0.28 eV (22%) too high. In rev-vdW-DF2, 29 differences between them of over 0.2 eV (0.87 on average) were 58% off, and 86% had the right sign. So rev-vdW-DF2 missed our pass mark (0.2 eV and 25%, with differences under 50% off and 85% right in sign). RPBE met it. Trends between faces are barely tested. No measured case had a halogen, a precursor or a large ligand, or was on Mo or a silicide.", "A random 162 steps were searched again on PET-MAD alone, about three times as hard and from another seed. In rev-vdW-DF2 its top was over 0.1 eV lower (about 14% of a typical barrier) in 24, and that much higher in 11. Only 10 of the lower ones were converged saddles that lead to the products, and those were at most 0.5 eV lower.", "As a test of the program alone, VASP made r²SCAN+rVV10 single points on the same structures for 1099 steps of smaller fragments without spin. Its barriers differed from our DFT code's by a mean 0.004 eV (0.6% of their mean size), and by at most 0.03."], "outcome": "The top is a saddle that was converged on DFT's forces, with a negative curvature along its mode. DFT relaxations from its two sides gave the structures before and after it. Those could stop at 0.05 eV/Å, so either may be a shelf and no true minimum.", "top_above_the_reactants_eV": {"rev-vdW-DF2": 1.82, "r²SCAN+rVV10": 1.92, "optB88-vdW": 1.89, "RPBE": 1.89, "range": "0.10 eV, 5% of their mean size (0.10 eV without RPBE)"}, "reaction_energy_eV": {"rev-vdW-DF2": 0.99, "r²SCAN+rVV10": 1.03, "optB88-vdW": 1.03, "RPBE": 1.01, "range": "0.04 eV, 4% of their mean size (0.04 eV without RPBE)", "signs": "agree"}, "rates": {"about": "By transition-state theory, at kT/h over the highest in free energy of the top and the two sides, with no tunnelling, diffusion or count of equivalent paths. Where two fragments meet, a constant is per site, and is to be multiplied by both coverages. The adsorbate's atoms vibrate harmonically on a rigid slab, with imaginary modes and those under 50 cm⁻¹ raised to that, which understates the entropy of what is loosely bound.", "°C": [200, 300, 400], "forward": {"rev-vdW-DF2_zero_point_change_to_the_top_eV": -0.17, "rev-vdW-DF2_prefactor_over_the_top_at_300_°C_per_s": "9.4e+12", "log10_rate_constant_per_s": {"rev-vdW-DF2": [-4.7, -1.5, 0.7], "r²SCAN+rVV10": [-5.7, -2.4, 0.0], "optB88-vdW": [-5.4, -2.2, 0.2], "RPBE": [-5.4, -2.2, 0.1], "range": [1.0, 0.9, 0.7], "range_without_RPBE": [1.0, 0.9, 0.7]}}, "backward": {"rev-vdW-DF2_zero_point_change_to_the_top_eV": -0.12, "rev-vdW-DF2_prefactor_over_the_top_at_300_°C_per_s": "3.9e+12", "log10_rate_constant_per_s": {"rev-vdW-DF2": [5.1, 6.4, 7.3], "r²SCAN+rVV10": [4.4, 5.9, 6.9], "optB88-vdW": [4.7, 6.1, 7.0], "RPBE": [4.5, 5.9, 6.9], "range": [0.7, 0.5, 0.4], "range_without_RPBE": [0.7, 0.5, 0.4]}}}, "in_rev-vdW-DF2": {"apart": {"cyclo[C(C)CHCHCHCH]*": "C to 3 Ru; C to 1 Ru (×5)", "O*": "O to 3 Ru", "cyclo[C(C)CCHCHCH]*": "C to 3 Ru (×2); C to 1 Ru (×3)", "OH*": "O to 3 Ru"}, "along_the_path": {"before": {"eV_against_the_top_on_the_structures_mesh": -1.51, "parting_C9–H10_Å": 1.09, "forming_H10–O11_Å": 2.43, "bonded": "C to 3 Ru; C to 1 Ru (×4); O to 3 Ru"}, "top": {"eV_against_the_top_on_the_structures_mesh": 0.0, "parting_C9–H10_Å": 1.52, "forming_H10–O11_Å": 1.22, "bonded": "C to 3 Ru (×2); C to 1 Ru (×3); H to 1 Ru; O to 3 Ru"}, "after": {"eV_against_the_top_on_the_structures_mesh": -0.62, "parting_C9–H10_Å": 2.91, "forming_H10–O11_Å": 0.98, "bonded": "C to 3 Ru (×2); C to 1 Ru (×3); O to 3 Ru"}}, "at_the_top": {"bonds_to_the_slab_Å": {"C1–Ru(s)": [2.01, 2.04, 2.09], "C2–Ru(s)": [2.1], "C5–Ru(s)": [2.44], "C7–Ru(s)": [2.19], "C9–Ru(s)": [2.24, 2.49, 2.53], "H10–Ru(s)": [1.99], "O11–Ru(s)": [2.08, 2.15, 2.16]}, "own_bonds_Å": {"C1–C2": 1.47, "C2–C3": 1.46, "C3–C5": 1.43, "C5–C7": 1.47, "C2–C9": 1.49, "C7–C9": 1.47, "H10–O11": 1.22}, "bader_charge_e": -1.56, "bader_charges_e": {"C1": -0.49, "C2": -0.09, "C3": -0.1, "C5": -0.11, "C7": -0.14, "C9": -0.34, "O11": -0.96}, "work_function_eV": {"clean": 5.3, "with_it": 4.75}, "d_band_centre_of_the_bonded_atoms_when_clean_eV": -1.46, "largest_move_of_a_slab_atom_Å": 0.13, "wavenumbers_cm-1": "1512i 130 176 209 255 290 317 354 397 427 503 563 582 669 701 726 744 771 837 895 964 993 1038 1090 1146 1161 1235 1292 1335 1369 3060 3076 3103", "structure_Å": "C1 0.00 0.00 1.27; C2 -0.15 1.30 1.94; C3 0.96 2.21 2.20; H4 1.96 1.88 2.49; C5 0.47 3.55 2.32; H6 1.00 4.34 2.85; C7 -0.98 3.51 2.13; H8 -1.65 4.23 2.62; C9 -1.38 2.14 1.82; H10 -2.89 2.13 1.95; O11 -3.99 2.40 1.48; Ru(s) 1.46 -0.84 0.12; Ru(s) 0.07 1.55 -0.13; Ru(s) -1.37 -0.87 0.08; Ru(s) 1.40 3.83 0.09; Ru(s) -1.26 3.88 -0.01; Ru(s) -2.63 1.49 0.08; Ru(s) -5.36 1.52 0.06; Ru(s) -4.02 3.92 0.06"}}, "run_times": ["a search for a fragment's poses with the learned potential PET-MAD (74 atoms): 370 s on 16 vCPUs (AMD EPYC).", "a search for a step's saddles with the learned potential PET-MAD (75 atoms): 1,296 s on 16 vCPUs (AMD EPYC).", "rev-vdW-DF2 search for a saddle and its ends in our DFT code, with the learned potential PET-MAD choosing the steps, 2 runs (75 atoms): 760 to 1,221 s each on 16 vCPUs (AMD EPYC, Intel Xeon).", "rev-vdW-DF2 relaxation of a slab in our DFT code (64 atoms): 29 s on 16 vCPUs (AMD EPYC).", "rev-vdW-DF2 single point on a slab in our DFT code, with a search for lower electronic states, 3 runs (64 to 75 atoms): 16 to 1,289 s each on 16 vCPUs (AMD EPYC, Intel Xeon).", "r²SCAN+rVV10 single point on a slab in our DFT code, with a search for lower electronic states, 2 runs (64 to 75 atoms): 130 to 397 s each on 16 vCPUs (AMD EPYC, Intel Xeon).", "optB88-vdW single point on a slab in our DFT code, with a search for lower electronic states, 2 runs (64 to 75 atoms): 32 to 54 s each on 16 vCPUs (AMD EPYC).", "RPBE single point on a slab in our DFT code, with a search for lower electronic states, 2 runs (64 to 75 atoms): 24 to 40 s each on 16 vCPUs (AMD EPYC).", "searches for saddles and their ends with a learned potential, and not DFT (75 atoms): 26 s on one shared H100.", "rev-vdW-DF2 force constants of an adsorbate by finite differences in our DFT code, 2 runs (75 atoms): 434 to 449 s each on 16 vCPUs (AMD EPYC)."]}